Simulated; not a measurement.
{"formula": "ErU2O2S3", "space_group": "I4/mmm", "property": "band gap", "method": {"name": "HSE06, without phonons or spin–orbit coupling", "program": "our DFT code", "known_error": "In our tests HSE06 left no gap in two magnets that are measured to have one of about 1 eV or more."}, "notes": ["The calculation keeps the crystal's symmetry, so it could miss a gap that needs orbitals or charges to order, or atoms to pair.", "The remaining notes are on the crystal's structure and ground state.", "Er is calculated as trivalent, with its 4f electrons held in the core, so their moment and levels are left out. Its PAW file is pslibrary's, regenerated with an added f projector that was set by agreement with VASP.", "A partly filled 5f shell has several states in r²SCAN, and a calculation can end in one that is up to 0.1 eV per atom above the lowest, with another gap and another ranking of the magnetic orders.", "The ground state's moments on uranium are the spins alone, without the orbital moments that spin–orbit coupling brings. The real moments on uranium, and their order, may be quite different, or they may vanish.", "r²SCAN puts the filled 5f levels of uranium too high and the empty ones too low, which can close a gap, and then makes its magnetic order unreliable.", "The ground state's values with spin–orbit coupling are our DFT code's without it, plus the changes that VASP finds in r²SCAN, since our DFT code can't add it with our PAW files that hold 4f electrons in the core.", "r²SCAN can give a metal moments that are too large, or that the real one lacks, and can choose the wrong order."], "caution": "The crystal's structure or ground state is in some doubt; see the notes after the results.", "values": {"band_gap_eV": 0.0}, "structure": {"cell": {"a": 3.843, "c": 20.909}, "sites": [["Er", "2a", 0, 0, 0], ["U", "4e", 0, 0, 0.3136], ["O", "4d", 0, 0.5, 0.25], ["S", "2b", 0, 0, 0.5], ["S", "4e", 0, 0, 0.1278]], "relaxed_in": "r²SCAN", "starting_structure": "a calculated one from the Materials Project"}, "ground_state": {"method": "r²SCAN", "program": "our DFT code", "energy_above_hull_meV_per_atom": 0, "band_gap_eV": 0.0, "band_gap_with_spin_orbit_eV": 0.0, "magnetic_order_without_4f_moments": "ferromagnetic", "kind_of_order_is_decided_in_this_method": false}, "notes_on_the_results": {"notes": ["Neither spin has a gap at the Fermi level in HSE06.", "The remaining notes are on the crystal's structure and ground state.", "The magnetic order is undecided, since an order that lay near or below parallel spins in rougher runs has no final run on this structure.", "A distortion to a lower symmetry strains the crystal by up to 0.7% and shifts atoms by up to 0.05 Å, which is averaged out in the structure that is given.", "Spin–orbit coupling takes the ground state's density of states at the Fermi level from 0.36 to 0.44 per eV per atom."]}, "run_times": {"this_property": ["Our DFT code, HSE06 single point with band energies, 2 runs (8 atoms, 140 k-points, bands at 11 k-points, spin-polarised): 11 to 12 min each on 16 vCPUs (AMD EPYC).", "Our DFT code, PBEsol+U single point, 4 runs (8 atoms, 20 k-points, spin-polarised): 12 to 54 s each on 4 vCPUs (AMD EPYC), summing to 1.7 min.", "Our DFT code, PBEsol+U search for the lowest filling of the orbitals (8 atoms, 20 k-points, spin-polarised, light settings): 88 s on 4 vCPUs (AMD EPYC).", "Our DFT code, HSE06 single point with band energies, with its SCF unconverged, 4 runs (8 atoms, 140 k-points, bands at 11 k-points, spin-polarised): 63 s to 2.4 min each on 16 vCPUs (AMD EPYC), summing to 7.0 min.", "Together these used 8.2 vCPU-hours."]}}